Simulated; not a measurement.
{"formula": "La6RuIn2", "space_group": "P-62m", "property": "orbital make-up of the electronic states", "method": {"name": "r²SCAN, with Löwdin's projections of the states", "program": "our DFT code", "known_error": "In our tests on 61 crystals, our DFT code and VASP agreed within 0.05 eV on a centre and 1 point on a share nine times in ten, but another choice of orbitals often changes a share by 10 to 60% of itself, and typically moves a centre by 0.1 eV, or by 0.3 for an early metal's d and 0.7 for a metal's p."}, "notes": ["Our DFT code projects the states on free atoms' orbitals, made orthogonal by Löwdin's method, and our own script averages over energy, so counts and shares are approximate.", "A shell's centre is the mean energy of the middle 80% of its filled states, over all its element's atoms, and its marks are the means around their 10% and 90% points. Its count includes its share of the bonds, so a formally empty shell has one too.", "Energies are from the Fermi level, and states are counted down to −12 eV, or −17 for La 5d, In 5s and In 5p. A shell may have gaps between its marks, so its centre is a mean and needn't be a level. Weight in a distant band can pull a mark far out, and the centre too.", "Densities of states are of both spins, and are converged to about 5%, except beside narrow peaks and in dips. Those at the Fermi level are averaged over about 0.1 eV, so beside a steep edge they take in its tail.", "The rest of the states lies in shells that aren't named, such as most elements' outer s, or in no orbital, as between the atoms. Most metals' empty p shells aren't projected on, so their neighbours' counts and shares take in part of that weight.", "The d shell of La is wide enough to take in part of the neighbours' states, so its weight in the filled states and at the Fermi level can be too high.", "The f shell of La is empty in the free atom, so its count is mixed in from other states, and its weight in the filled states and at the Fermi level depends much on the projection.", "These states are calculated without spin–orbit coupling, which would split In 5p."], "caution": "The crystal's structure or ground state is in some doubt; see the notes after the results.", "structure": {"cell": {"a": 9.088, "c": 4.009}, "sites": [["La", "3f", 0.402, 0, 0], ["La", "3g", 0.7692, 0, 0.5], ["Ru", "1a", 0, 0, 0], ["In", "2d", "1/3", "2/3", 0.5]], "relaxed_in": "r²SCAN", "starting_structure": "a calculated one from the Alexandria database"}, "values": {"filled_shells": {"La 5d": {"electrons_per_atom": 2.2, "centre_eV": -1.35, "lower_mark_eV": -3.5, "upper_mark_eV": -0.2}, "La 4f": {"electrons_per_atom": 0.1, "centre_eV": -1.15, "lower_mark_eV": -2.5, "upper_mark_eV": -0.2}, "Ru 4d": {"electrons_per_atom": 7.4, "centre_eV": -2.07, "lower_mark_eV": -2.6, "upper_mark_eV": -1.2}, "In 5s": {"electrons_per_atom": 1.2, "centre_eV": -5.23, "lower_mark_eV": -5.8, "upper_mark_eV": -3.9}, "In 5p": {"electrons_per_atom": 2.1, "centre_eV": -1.2, "lower_mark_eV": -2.5, "upper_mark_eV": -0.3}}, "states_at_the_fermi_level_per_eV_per_atom": 1.15, "mean_states_per_eV_per_atom_in_ranges_from_the_fermi_level": {"−1.5 to 0 eV": 0.97, "−0.3 to 0 eV": 0.93, "0 to 0.3 eV": 1.17, "0 to 1.5 eV": 1.25}, "shares_at_the_fermi_level_percent": {"La 5d": 66, "In 5p": 12, "La 4f": 7, "Ru 4d": 4, "In 5s": 1, "the rest": 10}, "states_at_the_fermi_level_per_eV_per_atom_of_its_element": {"La 5d": 1.14, "La 4f": 0.12, "Ru 4d": 0.46, "In 5s": 0.038, "In 5p": 0.6}}, "ground_state": {"method": "r²SCAN", "program": "our DFT code", "energy_above_hull_meV_per_atom": 57, "magnetic_order": "ferromagnetic", "kind_of_order_is_decided_in_this_method": false}, "notes_on_the_results": {"notes": ["Within 1.5 eV of the Fermi level the density of states, per eV and atom and averaged over about 0.1 eV, is highest (1.82) at the upper end of that range. Within 1.5 eV of the Fermi level it is lowest (0.73) at −0.85 eV.", "The remaining notes are on the crystal's structure and ground state.", "The magnetic order is undecided, since the lowest states are too close to rank with confidence. DFT often gives a metal weak moments that the real one lacks, so this one's may not be real.", "In its magnetic order, a distortion shifts atoms by up to 0.03 Å, which is averaged out in the structure that is given."]}, "run_times": {"this_property": ["Our DFT code, r²SCAN single point with density of states (9 atoms, 225 k-points, 1,296-point k-mesh for the density of states, spin-polarised): 6.7 min on 16 vCPUs (AMD EPYC)."]}}